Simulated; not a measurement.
{"formula": "BaPtAsO6", "space_group": "P312", "property": "surface energy and work function", "of": {"face": "(1 0 -1 1)", "terminations": ["O, with O at 0.16 Å and Pt at 0.58 Å beneath it as cut", "2 O, with As at 0.49 Å beneath it as cut"]}, "method": {"name": "r²SCAN on a slab", "program": "dft", "known_error": "In our r²SCAN tests on four faces of Fe and Ni, work functions were 0.25 to 1.0 eV too low, and Fe's mean surface energy matched measurement; other magnets' are untested."}, "notes": ["The slab was started in the crystal's magnetic order, and no other was tried at the face.", "The surface stress is rough: in our test on one face of a metal, it went from 0.8 to 1.9 N/m with the mesh and the thickness.", "The cut breaks 5.4 Ba–O (2.66 to 2.71 Å), 2.7 As–O (1.87 Å) and 2.7 Pt–O (2.00 Å) bonds per nm², for the two new faces together.", "The slab's two sides differ, so its energy and stress are their means, and any pair of numbers is in the order of the terminations.", "The slab is bare and stoichiometric. A learned potential (PET-OMat) chose its cut and starting positions, from which r²SCAN relaxed it, with its middle held. A reconstruction may have been missed, and no other thickness was tried.", "The values leave out spin–orbit coupling.", "The remaining notes are on the crystal's structure and ground state.", "Without a U, r²SCAN can turn an insulating oxide or halide with moments into a metal.", "r²SCAN can give a metal moments that are too large, or that the real one lacks, and can choose the wrong order."], "caution": "The crystal's structure or ground state is in some doubt; see the notes after the results.", "structure": {"cell": {"a": 5.089, "c": 5.825}, "sites": [["Ba", "1a", 0, 0, 0], ["Pt", "1d", "1/3", "2/3", 0.5], ["As", "1f", "2/3", "1/3", 0.5], ["O", "6l", 0.3887, 0.0195, 0.6814]], "relaxed_in": "r²SCAN", "starting_structure": "a calculated one from the Alexandria database", "slab": {"atoms": 27, "thickness_A": 10.7, "surface_cell": {"a": 5.06, "b": 7.68, "gamma": 109.1}}}, "values": {"mean_surface_energy_J_per_m2": 0.74, "work_function_eV": [5.62, 6.18], "mean_tensile_surface_stress_averaged_over_directions_N_per_m": 0.2, "outer_atoms_move_out_from_slab_middle_A": [{"O": -0.15}, {"O": {"least": -0.08, "greatest": 0.08}}]}, "ground_state": {"method": "r²SCAN", "program": "dft", "energy_above_hull_meV_per_atom": 75, "magnetic_order": "ferromagnetic", "kind_of_order_is_decided_in_this_method": false}, "notes_on_the_results": {"notes": ["The remaining notes are on the crystal's structure and ground state.", "The magnetic order is undecided, since the lowest states are too close to rank with confidence.", "A distortion to a lower symmetry strains the crystal by up to 1.5% and shifts atoms by up to 0.04 Å, which is averaged out in the structure that is given."]}, "run_times": {"this_property": ["The learned potential PET-OMat, first guess at the structure, which DFT may not use (9 atoms): 13 s on 4 vCPUs (AMD EPYC).", "The learned potential PET-OMat, screening and relaxations of candidate slabs, 3 runs (at most 96 atoms): from 1.8 min (1 face) to 6.4 min (13 faces) on 16 vCPUs, summing to 11 min.", "r²SCAN relaxation in a fixed cell, 4 runs (spin-polarised, cell with vacuum): from 97 s (36 atoms, 40 k-points, 8 steps) to 6.6 min (54 atoms, 32 k-points, 9 steps) on 16 vCPUs, summing to 17 min.", "r²SCAN single point, 8 runs (spin-polarised): from 75 s (36 atoms, 77 k-points, cell with vacuum) to 11 min (54 atoms, 55 k-points, cell with vacuum) on 16 vCPUs, summing to 32 min.", "r²SCAN single point with band energies, 2 runs (spin-polarised, cell with vacuum): 1.8 min (36 atoms, 77 k-points, bands at 22 k-points) and 7.2 min (27 atoms, 110 k-points, bands at 38 k-points) on 16 vCPUs.", "Together these used 18 vCPU-hours.", "These runs were for 4 cuts of its faces together."]}}